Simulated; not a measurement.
{"formula": "La9Mg2In", "space_group": "P4/mmm", "property": "magnetic ground state among collinear orders", "method": {"name": "r²SCAN", "program": "dft", "known_error": "On metals with no moment on V to Ni or in an f shell in our tests, it told rightly whether a magnet has a net moment or is an antiferromagnet in 4 of 7, gave moments to 7 of 18 that have no magnetic order, and made weak magnets' moments several times too large. Its competing phases and elements may have used any of our builds. Put on one zero, their energies agreed within 0.13 meV per atom in nine of ten, but about one magnetic run in fifty ended in another state."}, "caution": "Some of these results are doubtful; see the notes after them.", "structure": {"cell": {"a": 5.818, "c": 11.948}, "sites": [["La", "1a", 0, 0, 0], ["La", "2e", 0, 0.5, 0.5], ["La", "2g", 0, 0, 0.3143], ["La", "4i", 0, 0.5, 0.1602], ["Mg", "2h", 0.5, 0.5, 0.3327], ["In", "1c", 0.5, 0.5, 0]], "relaxed_in": "r²SCAN", "starting_structure": "a calculated one from the Alexandria database"}, "values": {"magnetic_order": "none", "kind_of_order_is_decided_in_this_method": true, "net_moment_μB_per_formula_unit": 0.0}, "ground_state": {"method": "r²SCAN", "program": "dft", "energy_above_hull_meV_per_atom": 86}, "notes_on_the_results": {"notes": ["Started from a learned potential's guess instead, DFT relaxes the crystal into another form, with space group P4/mmm and 33.45 Å³ per atom, which is 56 meV per atom lower, and which the energy above the hull doesn't count.", "No lower state came from starting with parallel or opposed spins."]}}